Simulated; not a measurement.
{"film": "amorphous In–Ga–Zn oxide (In:Ga:Zn = 1:2:1)", "defect": "one H in an oxygen vacancy", "series": "Single H atoms in oxygen vacancies in amorphous In–Ga–Zn oxide (In:Ga:Zn = 1:2:1), from site to site", "method": "Plane-wave PAW DFT in our DFT code, at the one k-point (¼, ¼, ¼) and at the film's own fixed lattice. r²SCAN found the structures, with the middle of a smooth cutoff at 330 eV in the searches and then at 540 eV. HSE06, DD-PBE0 and HISS are single points at those structures, at 510 eV. DD-PBE0 has 1/ε∞ = 0.287 of exact exchange, by the film's calculated ε∞, and HISS is a double range-separated hybrid. An even number of electrons was relaxed without spin, and then tested for a lower magnetic state in r²SCAN, but in the hybrids only at saddles with a narrow gap. \"HSE06, relaxed\" is no single point, but has each structure converged again in HSE06. At each charge DFT relaxed starting structures about the site, and for a full shell that stayed there a learned potential proposed more. The lowest form at the site was taken, which needn't be the lowest in the cell. Where hops were searched, it then settled, step by step, into any lower minimum that it reaches with its electrons kept, either over less than 0.2 eV or, if that minimum is no hop away, by a way no higher than its lowest hop. Values are for the settled form unless they say otherwise. Only forms with the H on metal were searched, and a hydroxyl beside trapped electrons may lie lower. Further electrons count as the defect's if a metal within 4.2 Å of the H has a good share of them, so their trap may be a new bond beside it. Some starts at −1 moved metals or an O by 1 to 3 Å to make room for one, and how fast such a form arises is unknown. The learned potential followed up only the first round of those starts, and only where that gave a new or lower form. A formation energy has the Fermi level at the conduction edge, counts O from ½O₂ and H from ½H₂ at rest, and has Kumagai and Oba's correction for a charge's images. A level (q/q′) is the Fermi level at which those charges tie. Levels are counted from the same method's conduction edge in the perfect cell, with its atoms at rest, so a negative one is in the gap and a positive one in the band. That edge is at Γ, from a 2×2×2 mesh. Electrons that spread over more than a quarter of the atoms are the band's, and give no value. Atoms' shares and charges, lengths and harmonic wavenumbers are r²SCAN's. A free energy adds the ideal gas and three modes for each atom that comes or goes, and no other change in the film's vibrations or edges. To see whether the glass itself had relaxed, each full shell's form was undone, with any missing O put back in the best of up to 25 holes. A form one hop away wasn't, and may include such a gain. It's the end of one of the lowest few hops, and others may end lower. In, Ga and Zn count as bonded to O within 2.65, 2.35 and 2.5 Å, and to H within 2.45, 2.2 and 2.25. A bond to O is broken or made if it passes that by 0.15 Å on both sides. Coordinates are in Å from the O, the vacant site, the H or the middle of two H.", "film's_making": "The film is modelled by 8 cubic, periodic and stoichiometric cells of 171 atoms, with no surface and no hydrogen of their own. A learned potential cooled each from a melt, at 10 K/ps from 1,900 to 700 K, at no pressure. r²SCAN relaxed the cells to zero pressure, though a cube keeps a shear stress of about 1 GPa, and aged them: it put a vacancy (neutral, and +2) or a proton at each O, or a hydride beside each metal atom, relaxed, undid that and relaxed again, and kept any form that was over 0.04 eV lower with no O–O or metal–metal bond. A wider search can still find lower ones. A sputtered or ALD film isn't made so, and its structure may differ.", "known_errors": "At 34 sites r²SCAN's search was repeated with twice the effort and another seed. Of their 60 forms, 49 kept their energy within 0.05 eV. Seven came out lower, by up to 0.4 eV (about 30% of r²SCAN's gap), and four higher, by up to 0.75. Forms in five compositions were relaxed again in cells eight times as large, in r²SCAN at the lower cutoff and with no new search. Some bare vacancies then gave their electrons to the band, and fell by 0.4 to 1.5 eV (30% of r²SCAN's gap or more), so the small cell can hold forms that a film wouldn't. They were all three neutral ones whose filled level lay within 0.3 eV of the conduction edge, three of 13 from there to 0.7, and seven of nine at +1 within 0.6, but none of 13 deeper forms. With electrons kept at the defect, 39 levels moved by 0.05 eV (root mean square; 4% of that gap), and 81 formation energies by 0.06, but 20 others, in which more than five atoms move over 0.5 Å, by 0.18 (15%). At the same structures, 16 r²SCAN levels differed in VASP by 0.04 eV, and 40 formation energies by 0.07 (root mean squares; 3 and 5% of the gap). From each method's conduction edge, 29 levels lay on average 0.57 eV higher in r²SCAN than in the RPA with G₀W₀'s edge, and 0.40 higher in HSE06 (19 and 14% of G₀W₀'s gap). DD-PBE0's and HISS's differed from the RPA's by 2 and 5% of it (root mean squares), though their gaps are 17% wider. Those tests were made before starts that rearrange the film were added at −1. With about twice the starts, that form's energy then stayed within 0.05 eV at 11 of 16 sites, fell at two, by up to 0.7 eV (about half of r²SCAN's gap), and rose at three, by up to 0.5. In cells eight times as large, 20 forms with two electrons trapped beside one H were relaxed again too. Five of the nine whose filled level lay over r²SCAN's conduction edge or within 0.3 eV of it gave them to the band, but none of 11 deeper ones. With their electrons kept, their levels moved by 0.05 eV (root mean square; 3% of r²SCAN's gap). ", "lab_check": "We found no measured thermodynamic level or formation energy of this defect in an amorphous film, so those and their trends with composition are unchecked. In crystalline ZnO, r²SCAN makes H on an O site a shallow donor, as is observed. Five of hydrogen's harmonic wavenumbers in crystalline ZnO and In₂O₃ were 5.3% from measured ones in r²SCAN (root mean square, with the stretches' anharmonicity taken out), which just misses our bar of 5%. This defect's two were 8% low and 5% high. HSE06's gap of amorphous InGaZnO₄ is 21% under measured ones, and DD-PBE0's and HISS's are 8 to 9% over.", "cell": {"atoms": "In18 Ga36 Zn18 O99", "side_Å": 13.03, "film's_density_g/cm³": 5.66}, "site": "cell 5, site 163 (InGaZn), an O that was chosen at random, apart from its cell's others, but its defect then led to a lower form of the cell, in which it needn't be a typical one", "that_O_in_the_perfect_film": {"its_metals_(and_how_many_O_each_has)": "Ga at 1.83 Å (4 O), Zn at 1.99 Å (4 O), In at 2.15 Å (5 O)", "Bader_charge_e": -1.3, "electron's_potential_energy_over_the_mean_at_O_eV": 0.17, "atoms_within_3.5_Å_xyz": "O 0.00 0.00 0.00; Ga -1.58 -0.90 0.21; Zn 0.12 1.98 0.15; In 1.60 -0.27 -1.42; O 1.94 1.73 -0.63; O -2.13 -0.60 -1.62; O -2.61 -0.20 1.65; O -1.48 -2.67 0.64; O 2.31 -2.15 -0.79; O 0.49 -1.07 -3.04; Ga -1.06 -0.08 -3.10; O -0.53 2.67 1.83; Zn 2.03 -2.33 1.12"}, "cell's_gap_eV": {"r²SCAN": 1.74, "HSE06": 2.88, "DD-PBE0": 3.95, "HISS": 3.8, "HSE06, relaxed": 2.95}, "calculated_static_permittivity_in_the_correction": 12.2, "charges": [{"charge": "+1", "starting_structures": "28", "hydrogen_is": "H on metal", "hydrogen": [{"nearest_O_Å": 2.735, "its_metals": "Ga at 1.60 Å (3 O)", "Bader_charge_e": -0.45}], "from_the_chosen_site_Å": 0.56, "film's_change": {"furthest_move": "Zn by 1.01 Å", "move_over_0.5_Å": "1 Zn", "bonds_broken": "1 Zn–O", "bonds_made": "1 Zn–O"}, "atoms_within_3.5_Å_xyz": "H 0.00 0.00 0.00; Ga -1.48 -0.61 -0.11; Zn 0.42 2.57 -0.30; O -1.92 -0.15 -1.94; O -1.45 -2.41 0.17; O 1.88 1.74 -1.22; O -2.62 0.06 1.23; In 2.05 -0.14 -2.17; Zn 2.33 -1.85 0.62; O -0.46 2.94 1.33; O 3.25 -0.04 0.62; Zn 0.69 -0.31 3.38", "H's_wavenumbers_cm⁻¹": [1734, 640, 561], "formation_energy_eV": {"r²SCAN": 3.5, "HSE06": 3.57, "DD-PBE0": 4.03, "HISS": 4.12, "HSE06, relaxed": 3.58}, "of_which_the_images'_correction_in_r²SCAN_eV": 0.11, "to_add_for_a_free_energy_eV": {"for its H, against 0.05 bar of H₂": {"100 °C": 0.29, "250 °C": 0.41}, "note": "Those two gases can't be in equilibrium together. In H₂, water sets a far lower potential for O, which wasn't calculated."}}, {"charge": "0", "starting_structures": "11, of which 8 gave electrons to the conduction band", "hydrogen_is": "H on metal", "hydrogen": [{"nearest_O_Å": 2.707, "its_metals": "Ga at 1.60 Å (3 O), Zn at 2.13 Å (3 O)", "Bader_charge_e": -0.43}], "trapped_electrons": {"of_the_highest_filled_level": "Zn with 3 O has 30% (and gains 0.38 e), In with 4 O has 13% (and gains 0.28 e)", "closest_of_those_metals": "Zn–In at 3.05 Å, against 3.21 in the perfect film"}, "from_the_chosen_site_Å": 0.63, "film's_change": {"furthest_move": "Zn by 1.04 Å", "move_over_0.5_Å": "1 Zn, 1 O and 1 In", "bonds_broken": "1 Ga–O and 2 Zn–O", "bonds_made": "1 Zn–O"}, "trapped_electrons'_Kohn–Sham_level_eV": {"r²SCAN": -0.32, "HSE06": -0.87, "DD-PBE0": -1.82, "HISS": -1.42, "HSE06, relaxed": -0.86}, "formation_energy_eV": {"r²SCAN": 4.42, "HSE06": 4.33, "DD-PBE0": 4.38, "HISS": 4.64, "HSE06, relaxed": 4.32}}, {"charge": "−1", "starting_structures": "103, of which 31 gave electrons to the conduction band, 7 went to another place or bonding and 12 trapped their charge elsewhere in the film", "hydrogen_is": "H on metal", "hydrogen": [{"nearest_O_Å": 2.586, "its_metals": "Ga at 1.61 Å (3 O), Zn at 1.87 Å (3 O)", "Bader_charge_e": -0.42}], "trapped_electrons": {"of_the_highest_filled_level": "Zn with 3 O has 22% (and gains 0.48 e), In with 4 O has 19% (and gains 0.67 e)", "closest_of_those_metals": "Zn–In at 2.66 Å, against 3.21 in the perfect film"}, "from_the_chosen_site_Å": 0.82, "film's_change": {"furthest_move": "O by 1.56 Å", "move_over_0.5_Å": "3 O, 1 In, 2 Zn and 1 Ga", "bonds_broken": "2 Ga–O and 3 Zn–O", "bonds_made": "1 Ga–O and 1 Zn–O"}, "atoms_within_3.5_Å_xyz": "H 0.00 0.00 0.00; Ga -0.50 -1.41 -0.58; Zn 0.72 1.65 -0.50; O -0.02 2.30 1.17; O 1.29 -2.08 -1.00; O -2.27 -0.64 1.27; O -1.30 -0.86 -2.23; O 2.34 1.03 -1.45; O -1.08 -3.02 0.03; Ga 0.27 1.75 2.91; Zn 2.56 -2.27 0.47; O -0.21 3.04 -1.65", "H's_wavenumbers_cm⁻¹": [1743, 743, 631], "trapped_electrons'_Kohn–Sham_level_eV": {"r²SCAN": -0.75, "HSE06": -1.43, "DD-PBE0": -2.39, "HISS": -2.0, "HSE06, relaxed": -1.48}, "formation_energy_eV": {"r²SCAN": 4.43, "HSE06": 4.04, "DD-PBE0": 3.65, "HISS": 4.05, "HSE06, relaxed": 3.99}, "of_which_the_images'_correction_in_r²SCAN_eV": 0.12, "to_add_for_a_free_energy_eV": {"note": "Those two gases can't be in equilibrium together. In H₂, water sets a far lower potential for O, which wasn't calculated."}}], "level_(+1/−1)_from_the_conduction_edge_eV": {"r²SCAN": 0.46, "HSE06": 0.23, "DD-PBE0": -0.19, "HISS": -0.04, "HSE06, relaxed": 0.21}, "stable_charge_at_the_conduction_edge,_before_any_hop": {"r²SCAN": "+1", "HSE06": "+1", "DD-PBE0": "−1", "HISS": "−1", "HSE06, relaxed": "+1"}, "those_methods_agree_on_it": false, "notes": ["Adding this defect and undoing it lowered the cell by 0.09 eV in r²SCAN, so the search began again from the lower cell, in which the chosen O may have moved, and all values are counted from that.", "At charge 0, in r²SCAN, the highest filled level lies over the conduction edge or within 0.6 eV of it, so in a larger cell the band may take its electrons.", "At charge −1, a start in which the vacancy or its H went to another place or bonding lay 0.2 eV lower in the search."], "note_on_the_runs": "A run of rough relaxations has up to four, with the time of all and the steps of the longest.", "run_times": ["rough r²SCAN relaxations of a search, in our DFT code, 34 runs (171 atoms): 45 to 660 s each on 8 vCPUs (AMD EPYC).", "relaxations with a learned potential, and not DFT, 4 runs (171 atoms): 6 to 10 s each on one shared H100.", "rough r²SCAN relaxations of a search, in our DFT code, 100 runs (171 atoms): 88 to 3,864 s each on 4 vCPUs (AMD EPYC, AMD EPYC 9755, Intel Xeon).", "r²SCAN relaxation and single point, in our DFT code, 8 runs (171 atoms): 223 to 315 s each on 8 vCPUs (AMD EPYC, AMD EPYC 9755, Intel Xeon).", "rough r²SCAN relaxations of a search, in our DFT code, 12 runs (171 atoms): 10 to 34 s each on one H100.", "single points in HSE06, DD-PBE0, HISS, with the search for lower states, in our DFT code, 3 runs (171 atoms): 41 to 160 s each on one H100.", "HSE06 relaxation and single point, in our DFT code, 3 runs (171 atoms): 23 to 63 s each on one H100.", "single points in HSE06, DD-PBE0, HISS, with the search for lower states, in our DFT code, 2 runs (171 atoms): 42 to 49 s each on one H200.", "HSE06 relaxation and single point, in our DFT code, 2 runs (171 atoms): 25 to 27 s each on one H200.", "r²SCAN force constants by finite differences, in our DFT code, 3 runs (171 atoms): 266 to 463 s each on 8 vCPUs (AMD EPYC, AMD EPYC 9755).", "the molecule O₂ in each method, in our DFT code (2 atoms): 88 s on one H200.", "the molecule H₂ in each method, in our DFT code (2 atoms): 43 s on one H200.", "single points in r²SCAN, HSE06, DD-PBE0, HISS, with the search for lower states, in our DFT code (171 atoms): 132 s on one H200.", "single points in HSE06, with the search for lower states, in our DFT code (171 atoms): 44 s on one H200."]}